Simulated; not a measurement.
{"formula": "La2PtTe", "space_group": "R3m", "property": "Bader charges", "method": {"name": "r²SCAN+rVV10, with Bader's analysis of the density", "program": "our DFT code", "known_error": "In our tests on over 100 crystals, our DFT code's and VASP's mean charges of an element differed by 0.01 e in the median, and by about 0.3 e at most, in perchlorates, where our DFT code's match a calculation with all the electrons."}, "notes": ["A Bader charge is not an oxidation state: in a salt it's usually smaller, and in an alloy it also counts how the atoms share the space.", "Our own script averages the atoms' charges, and gives any maximum of the density on a bond between two like atoms of a non-metal or metalloid to those atoms.", "Electrons between the atoms, as in an electride, count as an atom's unless the density has a maximum there.", "The values leave out spin–orbit coupling."], "caution": "The crystal's structure or ground state is in some doubt; see the notes after the results.", "structure": {"cell": {"a": 4.296, "c": 23.384}, "sites": [["La", "3a", 0, 0, 0], ["La", "3a", 0, 0, 0.193], ["Pt", "3a", 0, 0, 0.5961], ["Te", "3a", 0, 0, 0.7641]], "relaxed_in": "r²SCAN+rVV10", "starting_structure": "a calculated one from the Alexandria database"}, "values": {"mean_charges_e": {"La": 1.56, "Pt": -1.85, "Te": -1.27}, "mean_basin_volumes_Å3": {"La": 23.8, "Pt": 34.4, "Te": 42.7}}, "ground_state": {"method": "r²SCAN+rVV10", "program": "our DFT code", "energy_above_hull_meV_per_atom": 75, "magnetic_order": "none"}, "notes_on_the_results": {"notes": ["The remaining notes are on the crystal's structure and ground state.", "Another structure of this formula, one from Alexandria in space group R-3m, lies 42 meV per atom below the crystal."]}, "run_times": {"this_property": ["Our DFT code, r²SCAN+rVV10 single point with Bader charges (4 atoms, 2,048 k-points): 57 s on 4 vCPUs (Intel Xeon)."]}}